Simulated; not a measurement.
{"formula": "Zr3Ni2AuAl3", "space_group": "P-62m", "property": "electric field gradients and quadrupole couplings", "method": {"name": "r²SCAN", "program": "our DFT code", "known_error": "These runs use's own PAW data, which differ from the ground state's."}, "notes": ["The gradients are for atoms at rest. Vzz is the tensor's principal value of largest size. A coupling is the size of eQVzz/h, for the isotope's tabulated quadrupole moment Q (Stone, IAEA, INDC(NDS)-0833, 2021).", "Spin–orbit coupling is left out, which can move the gradients at and beside Au. In our tests it moved some heavy elements' by next to nothing, and Bi's in Bi₂Se₃ by over half."], "caution": "Some of these results are doubtful; see the notes after them.", "values": {"sites": {"Zr": {"Vzz_1e21_V_per_m2": 6.51, "asymmetry": 0.96, "isotope": "91Zr", "quadrupole_coupling_size_MHz": 27.7, "highest_NQR_line_MHz": 7.37}, "Ni": {"Vzz_1e21_V_per_m2": 1.11, "asymmetry": 0.0, "isotope": "61Ni", "quadrupole_coupling_size_MHz": 4.34, "highest_NQR_line_MHz": 2.17}, "Au": {"Vzz_1e21_V_per_m2": -11.3, "asymmetry": 0.0, "Vzz_axis": "along c", "isotope": "197Au", "quadrupole_coupling_size_MHz": 149, "highest_NQR_line_MHz": 74.6}, "Al": {"Vzz_1e21_V_per_m2": -0.89, "asymmetry": 0.54, "isotope": "27Al", "quadrupole_coupling_size_MHz": 3.16, "highest_NQR_line_MHz": 0.9}}}, "structure": {"cell": {"a": 6.659, "c": 3.94}, "sites": [["Zr", "3f", 0.4265, 0, 0], ["Ni", "2d", "1/3", "2/3", 0.5], ["Au", "1a", 0, 0, 0], ["Al", "3g", 0.7414, 0, 0.5]], "relaxed_in": "r²SCAN", "starting_structure": "a calculated one from the Open Quantum Materials Database"}, "ground_state": {"method": "r²SCAN", "program": "our DFT code", "energy_above_hull_meV_per_atom": 61, "magnetic_order": "none"}, "notes_on_the_results": {"notes": ["By Löwdin's projections in our DFT code, Au's d orbitals hold 9.46 electrons, and dxy + dx²−y² − (dxz + dyz)/2 − dz² is 0.00, with z along the axis of Vzz. These counts move charge from anions to cations, so they compare only between sites with like neighbours, and to about 0.03 electron. A positive imbalance makes Vzz more positive, but uneven p orbitals, which aren't counted, often outweigh it.", "The gradient at Au is less sure than the known error says. Those of linear gold(I) were 11 to 38% too small, and those of square-planar gold(III) up to 1.9 mm/s off, most of all where the measured one is near zero.", "The gradient at Ni is less sure than the known error says. In our repeats of gradients over 0.3 × 10²¹ V/m² that passed our other checks, our DFT code's and VASP's sizes differed by over a quarter at 17 of 48 sites of Ni, against 4% of the sites of most other elements.", "At Zr, Ni and Al, a coarser mesh of k-points may change the gradient by up to a quarter, or by 0.04 × 10²¹ V/m² where it is small.", "Where the asymmetry is near 1, Vzz's sign and axis say little."]}, "run_times": {"this_property": ["Our DFT code, r²SCAN single point with electric field gradients (9 atoms, 3,087 k-points): 66 s on 4 vCPUs (Intel Xeon).", "Our DFT code, r²SCAN single point with electric field gradients on a coarser k-mesh as a check (9 atoms, 1,600 k-points): 54 s on 4 vCPUs (Intel Xeon).", "Our DFT code, r²SCAN single point (9 atoms, 832 k-points): 27 s on 4 vCPUs (AMD EPYC).", "Together these used 9.8 vCPU-minutes."]}}